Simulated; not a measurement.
{"material": "amorphous SiO₂/largely crystalline HfO₂ with an oxide layer of 75% Ge and 25% Ca", "family": "dipole layers between amorphous silica and largely crystalline hafnia", "design": {"dopant": "Ge", "codopant": "Ca", "share": 25}, "added_cations_1e14_per_cm2": {"Ca": 1.81, "Ge": 5.44}, "method": "Learned potentials made this structure. NEP89 quenched the two films, and PET-MAD relaxed them, and then, with every mass set to 25 u, melted the middle of the stack at 5000 K, held it at 3200 K for 4.5 ps, cooled it to 1400 K in 9 ps and then to 100 K, and relaxed it. r²SCAN at 500 eV (PAW, Γ point, dipole correction) then relaxed it for up to 12 steps, towards 0.12 eV/Å. Atoms tagged 0 stayed where the potentials put them, and those tagged 2 moved as one body. The undoped stacks' and crystalline oxides' values were calculated beforehand in the DFT code, with the same PAW files. A threshold shift is the vacuum step of a blank, which is the same stack with a layer of HfO₂, less this stack's.", "check_against_measurements": "This method missed its check: for six elements, differences between mean shifts were 0.32 V off, where 0.25 was allowed and predicting no change gives 0.44. That supports a large change's direction, and not its size. The other quantities are unchecked. No measured shift was compared for Ca. No measured shift was compared for Ge.", "limits": "There is no silicon channel, gate metal or fixed charge, and the layer was put at the interface by hand. The potentials have no explicit long-range electrostatics. PET-MAD's energies favour large dipoles more than r²SCAN's do, so it probably exaggerates differences between layers. The slab's free faces can set its gap. The melt's height is fixed by an assumed volume for each oxide, which the added thickness mostly repeats.", "note": "This is one small glass. Its step scatters from glass to glass by 0.6 to 1.2 V, depending on the layer, so only the mean of many is a prediction. A state's shares are as the DFT code divides it among the atoms, and another division would give other shares.", "zero_of_the_shifts": "The blank only adds HfO₂ to HfO₂, which should shift nothing, yet its vacuum step lies 0.26 ± 0.05 V from that of the stack with no layer, for an unknown cause. So the zero of these shifts is unsure by about that much, and those from the blank were mostly more negative than the measured ones. This layer's mean shift is negative from the blank and positive from the stack with no layer, so the calculation doesn't show which way it moves a threshold.", "threshold_shift_of_all_cells_V": {"mean": -0.26, "standard_error": 0.087, "cells": 128, "mean_from_the_stack_with_no_layer": 0.005}, "r2SCAN": {"vacuum_step_hafnia_less_silica_eV": -0.624, "slab_gap_eV": 3.511, "highest_filled_state_shares": {"O": 0.96, "Si": 0.0, "Hf": 0.04, "Ca": 0.0, "Ge": 0.0}, "lowest_empty_state_shares": {"O": 0.58, "Si": 0.02, "Hf": 0.06, "Ca": 0.02, "Ge": 0.33}, "threshold_shift_V": -0.403, "largest_force_left_eV_per_angstrom": 0.755, "dopants": {"Ca": {"effective_coordination_number": 6.2, "oxygen_bond_angstrom": 2.389, "share_of_its_oxygens_on_Si": 0.25, "share_of_its_oxygens_on_Hf": 0.58}, "Ge": {"effective_coordination_number": 4.09, "oxygen_bond_angstrom": 1.778, "share_of_its_oxygens_on_Si": 0.05, "share_of_its_oxygens_on_Hf": 0.68}}, "Si_O_Si_bridges": 48, "oxygens_on_one_Si": 1, "O_O_bonds": 0}, "structure_from_the_learned_potentials": {"cell_angstrom": [10.5, 10.5, 29.0], "elements": "O Si O Si O O O O O O Si O Si O O O O Si O Si O O O Si O O Si O O O O Si Si Si O O Si O Si O O O O O O O Si Si Si O Si O Si Si O Si O O O O Si O Si Si O O O O O O Si O O Hf O O O O O O O Hf O O Hf O O Hf Hf Hf Hf O O O O O Hf O O O O O Hf O Hf Hf Hf O Hf O Hf Hf O O O Hf O Hf Hf O O O O Hf O O O O O O Hf O O Hf O O Hf O O Hf Hf O O O O Ca O Ge Ge O O O O O O O O O O Ge Ge Ge O Ge O Ca", "tags": "1000110001011011010110111001100111110001110011100010011110000100000001001121121222111222111222112121122121211221121121122122122221122211211222111111111111111111111111", "positions_angstrom": [[1.117, 3.059, 10.257], [8.499, 0.38, 6.417], [6.005, 5.307, 8.01], [9.253, 5.872, 6.952], [6.984, 2.168, 12.068], [6.939, 3.843, 9.996], [2.183, 1.842, 8.198], [8.112, 10.235, 7.86], [0.698, 2.908, 6.278], [6.108, 9.056, 9.322], [9.8, 2.844, 7.125], [9.449, 5.555, 10.362], [0.977, 1.784, 9.273], [5.594, 0.103, 7.391], [2.874, 3.546, 12.064], [9.046, 0.786, 11.412], [1.512, 9.627, 7.867], [6.377, 8.551, 10.83], [10.091, 1.973, 8.461], [9.056, 7.047, 9.835], [4.361, 3.926, 9.768], [7.318, 10.379, 5.405], [6.88, 0.995, 9.74], [4.031, 4.41, 11.292], [6.857, 9.846, 11.739], [7.854, 5.862, 6.12], [1.434, 7.113, 6.103], [0.171, 9.539, 12.509], [2.963, 8.264, 9.774], [1.994, 0.681, 5.838], [9.397, 4.352, 7.491], [0.411, 7.989, 11.899], [0.106, 0.476, 11.676], [1.307, 3.147, 11.857], [0.018, 7.565, 15.103], [4.949, 8.013, 11.461], [5.011, 2.874, 6.202], [5.503, 6.865, 5.902], [4.252, 7.87, 5.91], [7.639, 7.501, 10.594], [2.031, 7.804, 12.036], [0.877, 0.465, 10.238], [9.069, 6.907, 8.216], [4.816, 9.271, 5.194], [10.266, 8.038, 10.377], [3.49, 5.919, 11.136], [6.902, 3.754, 11.634], [2.5, 8.381, 8.258], [2.096, 2.129, 6.594], [8.59, 2.023, 6.395], [3.391, 7.521, 11.14], [5.71, 4.23, 5.621], [5.738, 3.947, 8.886], [9.588, 5.277, 11.949], [8.135, 4.593, 12.347], [7.434, 0.816, 11.264], [0.278, 4.275, 12.406], [1.685, 7.072, 7.723], [0.053, 6.23, 5.984], [9.991, 10.393, 6.111], [1.025, 9.971, 6.337], [5.447, 4.326, 12.111], [6.66, 10.376, 8.573], [6.28, 5.552, 6.409], [3.852, 8.416, 7.377], [5.303, 1.534, 5.32], [3.381, 3.003, 6.168], [5.571, 2.79, 7.747], [1.128, 8.597, 5.508], [0.84, 1.697, 12.505], [5.718, 0.02, 5.768], [2.946, 6.941, 5.417], [9.89, 4.921, 18.341], [4.814, 9.192, 18.593], [6.475, 9.2, 21.986], [4.798, 2.521, 19.268], [8.25, 7.804, 20.186], [6.473, 3.954, 21.987], [2.816, 10.245, 18.61], [8.226, 3.627, 23.798], [8.225, 8.879, 23.799], [4.723, 5.068, 22.281], [1.261, 5.386, 20.047], [3.717, 0.544, 14.578], [9.977, 1.309, 19.666], [9.974, 9.202, 21.983], [1.232, 1.185, 23.746], [8.224, 10.316, 22.273], [1.292, 4.135, 18.118], [3.077, 1.487, 19.653], [7.172, 2.236, 15.83], [9.977, 1.227, 21.792], [4.726, 1.185, 23.745], [2.971, 3.955, 21.988], [4.709, 5.375, 20.216], [2.842, 7.275, 15.084], [4.725, 10.315, 22.274], [4.785, 0.122, 20.158], [1.222, 3.625, 23.806], [1.374, 2.59, 19.563], [4.859, 5.512, 16.17], [6.474, 6.478, 21.796], [2.974, 7.731, 23.377], [8.185, 5.305, 20.098], [2.973, 2.478, 23.373], [8.171, 8.986, 18.66], [9.974, 2.481, 23.374], [9.963, 2.376, 17.875], [9.945, 6.572, 19.601], [1.22, 8.878, 23.8], [1.224, 5.066, 22.28], [8.176, 3.872, 18.425], [4.369, 10.497, 16.849], [2.976, 1.232, 21.785], [8.293, 0.05, 20.139], [3.071, 6.489, 19.597], [4.72, 3.625, 23.801], [6.402, 6.467, 19.72], [6.514, 1.339, 19.63], [9.977, 3.95, 21.987], [8.217, 1.188, 23.743], [1.239, 7.883, 19.503], [1.23, 6.438, 23.749], [1.223, 10.318, 22.272], [3.708, 7.606, 17.705], [2.979, 6.481, 21.793], [2.972, 9.206, 21.991], [9.974, 6.477, 21.796], [8.226, 6.437, 23.751], [4.6, 7.86, 20.056], [4.815, 3.915, 17.462], [6.472, 1.228, 21.787], [4.725, 8.875, 23.799], [6.475, 7.729, 23.378], [8.271, 2.543, 19.935], [3.013, 2.401, 17.351], [9.974, 7.734, 23.375], [6.42, 4.877, 18.316], [1.225, 6.118, 17.221], [6.472, 2.48, 23.371], [8.226, 5.067, 22.278], [4.724, 6.435, 23.755], [1.073, 0.064, 20.192], [6.556, 10.274, 18.336], [1.38, 9.023, 16.864], [9.579, 5.784, 16.169], [6.674, 0.363, 15.046], [5.14, 10.129, 15.258], [1.194, 9.424, 18.646], [8.222, 3.926, 16.262], [9.304, 7.498, 17.87], [5.323, 8.374, 15.334], [0.716, 3.802, 16.083], [9.184, 1.414, 15.32], [1.273, 1.01, 15.841], [3.168, 4.826, 18.294], [6.452, 7.836, 18.219], [7.008, 2.217, 17.781], [10.028, 10.155, 18.281], [1.432, 7.421, 16.114], [4.285, 7.109, 16.075], [10.459, 2.251, 16.153], [10.034, 6.751, 12.571], [3.043, 1.094, 16.161], [5.324, 2.875, 15.827], [10.298, 9.788, 15.255]]}, "structure_after_r2SCAN": {"cell_angstrom": [10.5, 10.5, 29.0], "elements": "O Si O Si O O O O O O Si O Si O O O O Si O Si O O O Si O O Si O O O O Si Si Si O O Si O Si O O O O O O O Si Si Si O Si O Si Si O Si O O O O Si O Si Si O O O O O O Si O O Hf O O O O O O O Hf O O Hf O O Hf Hf Hf Hf O O O O O Hf O O O O O Hf O Hf Hf Hf O Hf O Hf Hf O O O Hf O Hf Hf O O O O Hf O O O O O O Hf O O Hf O O Hf O O Hf Hf O O O O Ca O Ge Ge O O O O O O O O O O Ge Ge Ge O Ge O Ca", "tags": "1000110001011011010110111001100111110001110011100010011110000100000001001121121222111222111222112121122121211221121121122122122221122211211222111111111111111111111111", "positions_angstrom": [[1.129, 3.071, 10.202], [8.499, 0.38, 6.417], [6.005, 5.307, 8.01], [9.253, 5.872, 6.952], [6.923, 2.119, 12.065], [6.924, 3.803, 9.99], [2.183, 1.842, 8.198], [8.112, 10.235, 7.86], [0.698, 2.908, 6.278], [6.121, 9.041, 9.302], [9.8, 2.844, 7.125], [9.356, 5.457, 10.348], [0.975, 1.773, 9.252], [5.594, 0.103, 7.391], [2.85, 3.565, 12.044], [9.032, 0.812, 11.365], [1.512, 9.627, 7.867], [6.369, 8.503, 10.8], [10.091, 1.973, 8.461], [9.086, 7.009, 9.882], [4.343, 3.888, 9.734], [7.318, 10.379, 5.405], [6.857, 0.985, 9.744], [3.994, 4.41, 11.237], [6.822, 9.816, 11.73], [7.854, 5.862, 6.12], [1.434, 7.113, 6.103], [0.148, 9.585, 12.498], [2.978, 8.301, 9.768], [1.994, 0.681, 5.838], [9.397, 4.352, 7.491], [0.414, 7.871, 12.28], [0.09, 0.454, 11.61], [1.308, 3.128, 11.794], [0.779, 7.848, 14.027], [4.952, 7.969, 11.43], [5.011, 2.874, 6.202], [5.503, 6.865, 5.902], [4.252, 7.87, 5.91], [7.625, 7.46, 10.575], [2.038, 7.728, 12.0], [0.86, 0.44, 10.18], [9.069, 6.907, 8.216], [4.816, 9.271, 5.194], [10.253, 7.877, 10.663], [3.474, 5.906, 11.026], [6.811, 3.694, 11.614], [2.5, 8.381, 8.258], [2.096, 2.129, 6.594], [8.59, 2.023, 6.395], [3.378, 7.506, 11.116], [5.71, 4.23, 5.621], [5.738, 3.947, 8.886], [9.475, 5.141, 11.92], [8.068, 4.424, 12.367], [7.42, 0.783, 11.258], [0.214, 4.184, 12.364], [1.685, 7.072, 7.723], [0.053, 6.23, 5.984], [9.991, 10.393, 6.111], [1.025, 9.971, 6.337], [5.393, 4.322, 12.068], [6.66, 10.376, 8.573], [6.28, 5.552, 6.409], [3.852, 8.416, 7.377], [5.303, 1.534, 5.32], [3.381, 3.003, 6.168], [5.571, 2.79, 7.747], [1.128, 8.597, 5.508], [0.895, 1.663, 12.41], [5.718, 0.02, 5.768], [2.946, 6.941, 5.417], [10.59, 5.202, 17.373], [5.517, 9.431, 17.675], [7.162, 9.425, 21.074], [5.439, 2.766, 18.441], [8.945, 8.018, 19.264], [7.16, 4.178, 21.075], [3.493, 10.443, 17.707], [8.912, 3.852, 22.886], [8.912, 9.103, 22.887], [5.41, 5.292, 21.369], [1.946, 5.614, 19.103], [4.397, 0.727, 13.688], [10.648, 1.542, 18.763], [10.661, 9.426, 21.07], [1.918, 1.41, 22.834], [8.91, 10.541, 21.36], [2.001, 4.394, 17.186], [3.741, 1.702, 18.749], [7.815, 2.515, 14.884], [10.664, 1.452, 20.879], [5.412, 1.41, 22.833], [3.658, 4.179, 21.076], [5.404, 5.598, 19.315], [3.653, 7.541, 14.13], [5.412, 10.54, 21.361], [5.471, 0.337, 19.242], [1.909, 3.85, 22.894], [2.049, 2.807, 18.601], [5.583, 5.708, 15.265], [7.161, 6.702, 20.884], [3.66, 7.956, 22.465], [8.893, 5.53, 19.184], [3.66, 2.703, 22.461], [8.845, 9.23, 17.769], [10.661, 2.706, 22.462], [10.557, 2.618, 17.008], [10.629, 6.806, 18.668], [1.906, 9.103, 22.888], [1.911, 5.29, 21.368], [8.861, 4.132, 17.503], [5.042, 10.69, 15.949], [3.663, 1.456, 20.873], [8.998, 0.271, 19.233], [3.79, 6.704, 18.694], [5.407, 3.85, 22.889], [7.09, 6.703, 18.812], [7.167, 1.608, 18.717], [10.664, 4.175, 21.074], [8.904, 1.413, 22.831], [1.926, 8.082, 18.578], [1.917, 6.662, 22.837], [1.91, 10.542, 21.36], [4.407, 7.816, 16.8], [3.666, 6.706, 20.881], [3.659, 9.43, 21.079], [10.66, 6.702, 20.884], [8.913, 6.662, 22.839], [5.302, 8.083, 19.141], [5.542, 4.092, 16.55], [7.159, 1.452, 20.875], [5.412, 9.1, 22.887], [7.162, 7.954, 22.466], [8.913, 2.768, 19.003], [3.755, 2.616, 16.429], [10.661, 7.958, 22.463], [7.11, 5.157, 17.414], [1.926, 6.294, 16.08], [7.159, 2.705, 22.459], [8.913, 5.292, 21.366], [5.411, 6.659, 22.843], [1.743, 0.278, 19.278], [7.258, 10.554, 17.426], [2.053, 9.164, 15.966], [10.319, 5.932, 15.104], [7.396, 0.547, 14.311], [5.841, 10.323, 14.365], [1.891, 9.63, 17.744], [8.923, 4.162, 15.366], [10.032, 7.811, 16.914], [6.105, 8.581, 14.513], [1.406, 3.948, 15.185], [9.777, 1.583, 14.605], [1.919, 1.167, 15.11], [3.872, 5.065, 17.368], [7.152, 8.098, 17.324], [7.502, 2.596, 16.855], [10.734, 10.398, 17.337], [2.205, 7.658, 15.084], [5.049, 7.313, 15.194], [11.108, 2.429, 15.311], [9.834, 6.536, 12.709], [3.705, 1.274, 15.271], [5.97, 3.135, 14.842], [10.729, 9.978, 14.858]]}, "run_times": ["melt and quench of 2 cells with the learned potential PET-MAD, 64 runs (166 atoms): 2,285 to 4,811 s each on 4 vCPUs (AMD EPYC, Intel Xeon).", "r²SCAN relaxation, 128 runs (166 atoms): 95 to 694 s each on 16 vCPUs (AMD EPYC, Intel Xeon).", "HSE06 single point, 4 runs (166 atoms): 393 to 558 s each on 16 vCPUs (AMD EPYC)."]}